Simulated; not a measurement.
{"material": "amorphous Si₀.₇P₀.₃O₂.₁₅ on monolayer WSe₂", "family": "amorphous insulators on monolayer channels", "design": {"channel": "WSe2", "host": "Si", "guest": "P", "share": 0.3, "nitrogen": 0}, "what": "one periodic stack of amorphous Si₀.₇P₀.₃O₂.₁₅ and monolayer WSe₂, with two interfaces", "formula": "W12H8O90P12Se24Si28", "method": "A stack is periodic, with one perfect trigonal prismatic sheet of 12 formula units between the two faces of a film of the insulator. The film was melted and quenched alone by the learned potential PET-MAD, with every mass set to 25 u, and four hydrogens on each face, which extra anions balance (two H₂O in an oxide). Restraints kept it within 21 Å, the anions apart, and each hydrogen on an anion near its face. That potential, with D3's dispersion, laid the sheet on the film and set the stack's height. Then r²SCAN+rVV10 relaxed its atoms for up to about eight steps at Γ, and r²SCAN at one other k-point lined up the sheet and the film's middle by the potentials at their atoms. The insulator's edges are medians over 6 cells of the glass alone, which PET-MAD quenched and r²SCAN relaxed. They are from PBE0 with 1/ε∞ of exact exchange, in one snapshot of PET-MAD's zero-point and 300 K vibrations. The sheet is cut from the 2H crystal, as r²SCAN+rVV10 relaxes that. Its edges are the free sheet's in HSE06, each moved as spin–orbit coupling moves r²SCAN's. The code is our DFT code, but for the crystal, the spin–orbit shifts and the glass's ε∞, which are VASP's.", "check_against_measurements": {"summary": "This method failed its check, against 20 barriers for holes by photoemission on MoS₂ and WS₂ of one or more layers. A change of insulator was 1.31 eV off (root mean square), where 0.5 was allowed and predicting no change gives 1.28. The values were 1.0 eV off, and the worst, one each of TiO₂ and ZnO, 2.5 eV. Three changes of channel on silica were 0.95 eV off, against 0.57. Six conduction edges by internal photoemission were from 0.4 eV too low to 1.4 eV too high. These figures are from before hydrogen was tethered to the anions in the melt. The channel's gap, which the barrier for electrons subtracts, is unchecked, as are the density, the permittivity and the bonds.", "properties": {}}, "caveats": ["The barriers rest on the dipoles of the film's faces, which the potential and the assumed amount of hydrogen set, and the standard errors leave that out. The potential feels no long-range field, and nothing keeps a film unpolarised. So a stack's barriers are for the film's middle, between faces whose own can differ by 2 eV. An insulator that is grown on a sheet may meet it quite differently, and its screening of the sheet's gap isn't included.", "A stack has a gap if r²SCAN gives it over 0.3 eV at its one k-point. The others are averaged in, and the mean is unsound if they are the majority.", "By our own rule, a cell is partly crystallised if its cations' strongest Bragg peak is over half a perfect crystal's. Glassy ones have 0.15 to 0.4 of it, and some lie between.", "The hybrid's gaps of these glasses can miss those of real films by about 2 eV either way. Silica's is 9.9 eV against a measured 8.9 (Afanas'ev and Stesmans, 2000).", "The quick quench leaves defects in some films, such as molecules of water, or silicon with under four anions."], "against_photoemission": "This very pair wasn't compared. In the check's SiO₂ on multilayer WSe₂, the insulator's conduction edge over the channel's valence edge is 0.41 eV below one group's measured value. This design may miss by another amount.", "this_stack": {"electron_barrier_ev": 0.749, "hole_barrier_ev": 6.862, "r2scan_gap_at_one_k_point_ev": 2.071}, "mean_of_all_stacks": {"electron_barrier_ev": 2.41, "hole_barrier_ev": 5.197, "percent_with_a_gap": 68.75}, "partly_crystallised": false, "strongest_bragg_peak_of_the_cations": 0.218, "closest_pair_across_without_hydrogen": {"atoms": "Se–O", "angstrom": 2.95}, "hydrogens_on_no_anion": 0, "oxygens_with_two_or_more_hydrogens": 2, "silicons_with_under_four_anions": 0, "quench_ps": 13.8, "structure_from_learned_potential": {"lattice_angstrom": [[11.424, 0.0, 0.0], [-5.712, 9.894, 0.0], [0.0, 0.0, 27.958]], "sites_fractional": [["W", 0.1487, 0.6579, 0.0602], ["Se", 0.8161, 0.3252, 0.0009], ["Se", 0.8151, 0.3247, 0.1203], ["W", 0.3162, 0.9919, 0.0603], ["Se", 0.9816, 0.6576, 0.0014], ["Se", 0.9822, 0.6572, 0.1198], ["W", 0.149, 0.1576, 0.0603], ["Se", 0.8156, 0.8236, 0.0014], ["Se", 0.816, 0.8239, 0.1204], ["W", 0.3145, 0.4901, 0.0605], ["Se", 0.982, 0.1574, 0.0009], ["Se", 0.9821, 0.1571, 0.1201], ["W", 0.4825, 0.8253, 0.0605], ["Se", 0.1484, 0.4908, 0.001], ["Se", 0.1481, 0.4911, 0.1199], ["W", 0.4803, 0.3228, 0.0601], ["Se", 0.1487, 0.9904, 0.0009], ["Se", 0.1496, 0.9914, 0.1199], ["W", 0.6481, 0.6579, 0.061], ["Se", 0.3147, 0.3242, 0.0005], ["Se", 0.3152, 0.3239, 0.1201], ["W", 0.8156, 0.9911, 0.0605], ["Se", 0.4819, 0.658, 0.0012], ["Se", 0.4812, 0.6577, 0.1201], ["W", 0.6493, 0.158, 0.0602], ["Se", 0.3159, 0.8245, 0.0009], ["Se", 0.315, 0.825, 0.1199], ["W", 0.8154, 0.4908, 0.0608], ["Se", 0.4828, 0.1574, 0.0004], ["Se", 0.4826, 0.158, 0.1198], ["W", 0.9829, 0.8244, 0.0609], ["Se", 0.6478, 0.4913, 0.002], ["Se", 0.6473, 0.4898, 0.1194], ["W", 0.9817, 0.3237, 0.0606], ["Se", 0.649, 0.9908, 0.0007], ["Se", 0.6495, 0.9921, 0.1195], ["Si", 0.4855, 0.0325, 0.5085], ["O", 0.4376, 0.3565, 0.7838], ["O", 0.428, 0.1331, 0.4916], ["P", 0.0296, 0.3765, 0.478], ["O", 0.6695, 0.5779, 0.6383], ["Si", 0.7984, 0.1094, 0.6325], ["O", 0.0064, 0.4409, 0.4342], ["O", 0.8555, 0.9416, 0.2539], ["O", 0.7855, 0.7816, 0.6963], ["O", 0.9529, 0.4727, 0.8578], ["Si", 0.4007, 0.231, 0.6429], ["O", 0.9004, 0.0028, 0.3438], ["O", 0.4066, 0.2885, 0.6965], ["Si", 0.0484, 0.776, 0.3591], ["Si", 0.0011, 0.5506, 0.7218], ["O", 0.3763, 0.1173, 0.7572], ["O", 0.6035, 0.0904, 0.3973], ["O", 0.4265, 0.929, 0.2877], ["O", 0.6433, 0.1223, 0.5218], ["O", 0.2571, 0.799, 0.7737], ["O", 0.8496, 0.0244, 0.6621], ["Si", 0.7804, 0.1105, 0.5222], ["O", 0.8544, 0.8906, 0.4299], ["Si", 0.7167, 0.8549, 0.4567], ["O", 0.1887, 0.8315, 0.3295], ["Si", 0.3633, 0.625, 0.6146], ["Si", 0.689, 0.4586, 0.4164], ["P", 0.5594, 0.553, 0.4933], ["Si", 0.079, 0.0227, 0.7471], ["O", 0.0208, 0.1034, 0.5033], ["Si", 0.4992, 0.0272, 0.6605], ["Si", 0.1099, 0.7895, 0.779], ["O", 0.8963, 0.2562, 0.4954], ["O", 0.5633, 0.2905, 0.3997], ["Si", 0.6788, 0.6233, 0.6932], ["O", 0.6641, 0.9504, 0.3072], ["P", 0.517, 0.1214, 0.7602], ["P", 0.3016, 0.8376, 0.5911], ["O", 0.209, 0.5072, 0.6018], ["O", 0.8024, 0.5803, 0.2025], ["O", 0.6484, 0.1105, 0.243], ["O", 0.3778, 0.6596, 0.6719], ["O", 0.744, 0.9736, 0.4947], ["Si", 0.1102, 0.5386, 0.5708], ["O", 0.6189, 0.2653, 0.7411], ["Si", 0.7262, 0.4202, 0.7582], ["O", 0.6367, 0.0417, 0.6399], ["O", 0.1843, 0.9484, 0.4736], ["O", 0.0181, 0.9657, 0.5911], ["Si", 0.3477, 0.915, 0.3368], ["Si", 0.9251, 0.5216, 0.4165], ["O", 0.1351, 0.6675, 0.9084], ["P", 0.1113, 0.1809, 0.4645], ["P", 0.8772, 0.3983, 0.6341], ["Si", 0.6706, 0.2515, 0.2641], ["P", 0.0852, 0.6133, 0.8608], ["O", 0.3897, 0.9485, 0.5531], ["O", 0.6605, 0.7077, 0.48], ["O", 0.5463, 0.8547, 0.2223], ["O", 0.2498, 0.102, 0.548], ["O", 0.0571, 0.9114, 0.3808], ["O", 0.8277, 0.1134, 0.5759], ["O", 0.9157, 0.7043, 0.3262], ["O", 0.9278, 0.0049, 0.7518], ["O", 0.7409, 0.3773, 0.6341], ["P", 0.3593, 0.2501, 0.7495], ["Si", 0.7889, 0.4189, 0.8637], ["O", 0.7137, 0.7534, 0.3207], ["O", 0.4197, 0.5232, 0.4977], ["Si", 0.5198, 0.9267, 0.4144], ["O", 0.4621, 0.9266, 0.4669], ["Si", 0.5706, 0.9593, 0.2653], ["O", 0.5387, 0.6088, 0.7136], ["O", 0.6228, 0.2148, 0.3214], ["P", 0.2716, 0.0814, 0.4942], ["Si", 0.734, 0.473, 0.2423], ["Si", 0.7822, 0.9098, 0.3059], ["O", 0.0272, 0.8236, 0.2133], ["O", 0.3895, 0.7585, 0.5854], ["O", 0.0166, 0.6966, 0.7347], ["O", 0.1105, 0.929, 0.7821], ["O", 0.5804, 0.4614, 0.4578], ["O", 0.7872, 0.5188, 0.9042], ["O", 0.8693, 0.4302, 0.746], ["O", 0.5941, 0.3161, 0.234], ["O", 0.8148, 0.3905, 0.2633], ["O", 0.3982, 0.8477, 0.3771], ["O", 0.2422, 0.1268, 0.6319], ["O", 0.5475, 0.086, 0.8069], ["Si", 0.5595, 0.5115, 0.5961], ["Si", 0.2493, 0.6523, 0.7774], ["O", 0.3858, 0.6543, 0.7607], ["O", 0.0672, 0.1322, 0.4124], ["O", 0.0482, 0.9647, 0.692], ["O", 0.6894, 0.5744, 0.3815], ["O", 0.4339, 0.8468, 0.8742], ["O", 0.3635, 0.8877, 0.6438], ["O", 0.1338, 0.5514, 0.7404], ["P", 0.5514, 0.175, 0.3695], ["O", 0.1637, 0.7008, 0.5744], ["O", 0.2022, 0.1781, 0.752], ["O", 0.6841, 0.5238, 0.2888], ["O", 0.7136, 0.5318, 0.7276], ["O", 0.8214, 0.5209, 0.4567], ["O", 0.0425, 0.6683, 0.3985], ["Si", 0.9664, 0.9789, 0.3909], ["O", 0.2599, 0.2032, 0.4692], ["O", 0.4704, 0.584, 0.5997], ["O", 0.9872, 0.5201, 0.6645], ["O", 0.3993, 0.0717, 0.3584], ["Si", 0.8928, 0.9397, 0.6964], ["O", 0.0495, 0.7072, 0.8293], ["O", 0.7255, 0.4403, 0.8147], ["O", 0.1321, 0.3311, 0.4623], ["O", 0.1042, 0.4892, 0.5147], ["P", 0.1617, 0.0143, 0.5935], ["O", 0.4806, 0.1489, 0.6419], ["O", 0.9514, 0.4419, 0.5839], ["O", 0.1984, 0.9017, 0.6002], ["O", 0.6237, 0.5394, 0.5425], ["O", 0.8046, 0.4331, 0.3798], ["O", 0.615, 0.8616, 0.4171], ["O", 0.1924, 0.594, 0.831], ["O", 0.5064, 0.0236, 0.719], ["O", 0.7132, 0.2626, 0.8787], ["O", 0.8839, 0.2691, 0.65], ["Si", 0.7509, 0.6352, 0.3295], ["O", 0.287, 0.4318, 0.7122], ["P", 0.3897, 0.5742, 0.7146], ["O", 0.4638, 0.3513, 0.605], ["H", 0.0082, 0.877, 0.2351], ["H", 0.4725, 0.7636, 0.2247], ["H", 0.9443, 0.7339, 0.2128], ["H", 0.806, 0.8823, 0.2277], ["H", 0.4536, 0.9244, 0.8548], ["H", 0.6556, 0.195, 0.8552], ["H", 0.3462, 0.8156, 0.8884], ["H", 0.7007, 0.5036, 0.9151]]}, "structure_after_r2scan": {"lattice_angstrom": [[11.424, 0.0, 0.0], [-5.712, 9.894, 0.0], [0.0, 0.0, 27.958]], "sites_fractional": [["W", 0.129, 0.661, 0.0617], ["Se", 0.7964, 0.329, 0.0027], ["Se", 0.7955, 0.3281, 0.1222], ["W", 0.296, 0.9941, 0.0621], ["Se", 0.9623, 0.661, 0.0024], ["Se", 0.9638, 0.6602, 0.1221], ["W", 0.1286, 0.1606, 0.0622], ["Se", 0.7962, 0.8271, 0.0028], ["Se", 0.7961, 0.8273, 0.1225], ["W", 0.295, 0.4934, 0.0621], ["Se", 0.9619, 0.1607, 0.0025], ["Se", 0.9623, 0.1606, 0.122], ["W", 0.4623, 0.828, 0.0621], ["Se", 0.1284, 0.4935, 0.0023], ["Se", 0.1287, 0.4944, 0.1218], ["W", 0.4601, 0.3259, 0.0621], ["Se", 0.1284, 0.9932, 0.0026], ["Se", 0.1295, 0.9944, 0.1219], ["W", 0.6289, 0.6618, 0.0627], ["Se", 0.2944, 0.3268, 0.0022], ["Se", 0.2949, 0.3269, 0.1221], ["W", 0.7961, 0.994, 0.0622], ["Se", 0.4622, 0.661, 0.0026], ["Se", 0.4614, 0.6605, 0.1218], ["W", 0.6291, 0.162, 0.062], ["Se", 0.2962, 0.8279, 0.0023], ["Se", 0.2953, 0.8274, 0.122], ["W", 0.7967, 0.4952, 0.0626], ["Se", 0.4619, 0.1605, 0.0022], ["Se", 0.462, 0.1606, 0.122], ["W", 0.9626, 0.8264, 0.0627], ["Se", 0.6275, 0.4941, 0.0038], ["Se", 0.6274, 0.493, 0.1216], ["W", 0.962, 0.3273, 0.0623], ["Se", 0.6295, 0.9949, 0.0024], ["Se", 0.6298, 0.9958, 0.1213], ["Si", 0.4926, 0.0294, 0.5063], ["O", 0.4386, 0.3526, 0.7822], ["O", 0.4357, 0.1313, 0.4901], ["P", 0.0392, 0.3749, 0.4773], ["O", 0.6691, 0.5723, 0.6408], ["Si", 0.8015, 0.1064, 0.6302], ["O", 0.0199, 0.4434, 0.4342], ["O", 0.8507, 0.9227, 0.2518], ["O", 0.7848, 0.7782, 0.6975], ["O", 0.9439, 0.4729, 0.8621], ["Si", 0.4061, 0.2323, 0.6413], ["O", 0.909, 0.9997, 0.3408], ["O", 0.4079, 0.293, 0.6939], ["Si", 0.0577, 0.7769, 0.3587], ["Si", 0.0162, 0.5545, 0.7241], ["O", 0.3799, 0.1171, 0.7516], ["O", 0.6141, 0.0893, 0.3976], ["O", 0.4384, 0.938, 0.287], ["O", 0.6508, 0.12, 0.5193], ["O", 0.2569, 0.8111, 0.7749], ["O", 0.8459, 0.0146, 0.659], ["Si", 0.7879, 0.1083, 0.5201], ["O", 0.8634, 0.8899, 0.4279], ["Si", 0.7259, 0.8525, 0.4549], ["O", 0.1981, 0.8315, 0.3295], ["Si", 0.3704, 0.6271, 0.6167], ["Si", 0.7002, 0.4563, 0.4183], ["P", 0.5715, 0.5531, 0.4944], ["Si", 0.0782, 0.0226, 0.7453], ["O", 0.0283, 0.1007, 0.5018], ["Si", 0.5044, 0.0286, 0.6588], ["Si", 0.1048, 0.7884, 0.7777], ["O", 0.9046, 0.254, 0.4934], ["O", 0.5752, 0.2887, 0.4017], ["Si", 0.6784, 0.619, 0.6958], ["O", 0.6723, 0.9497, 0.3069], ["P", 0.519, 0.1188, 0.7585], ["P", 0.3083, 0.8378, 0.5895], ["O", 0.2174, 0.5084, 0.6028], ["O", 0.7972, 0.5931, 0.2094], ["O", 0.6597, 0.1139, 0.2436], ["O", 0.3836, 0.6625, 0.6737], ["O", 0.7531, 0.9714, 0.4933], ["Si", 0.1177, 0.5368, 0.5711], ["O", 0.6268, 0.2629, 0.7421], ["Si", 0.7345, 0.4194, 0.7596], ["O", 0.6397, 0.0418, 0.6364], ["O", 0.1923, 0.9444, 0.4738], ["O", 0.0255, 0.9693, 0.5887], ["Si", 0.3574, 0.9171, 0.3356], ["Si", 0.9371, 0.524, 0.4168], ["O", 0.128, 0.6836, 0.9072], ["P", 0.1175, 0.1771, 0.4626], ["P", 0.8904, 0.3989, 0.6366], ["Si", 0.6788, 0.2543, 0.2637], ["P", 0.0741, 0.6144, 0.8619], ["O", 0.3984, 0.9471, 0.5515], ["O", 0.6705, 0.7062, 0.4793], ["O", 0.5557, 0.8453, 0.2268], ["O", 0.2597, 0.1042, 0.5465], ["O", 0.0697, 0.9141, 0.3805], ["O", 0.835, 0.1134, 0.574], ["O", 0.9194, 0.7012, 0.3294], ["O", 0.9284, 0.0087, 0.7492], ["O", 0.757, 0.3854, 0.6385], ["P", 0.3613, 0.2496, 0.747], ["Si", 0.78, 0.4189, 0.8675], ["O", 0.7182, 0.7509, 0.3248], ["O", 0.4309, 0.5215, 0.4989], ["Si", 0.5284, 0.9246, 0.4127], ["O", 0.468, 0.9222, 0.4654], ["Si", 0.5805, 0.9607, 0.2646], ["O", 0.539, 0.6063, 0.7159], ["O", 0.6345, 0.2175, 0.3224], ["P", 0.2795, 0.0794, 0.4926], ["Si", 0.7336, 0.4754, 0.2454], ["Si", 0.7853, 0.9026, 0.3043], ["O", 0.0442, 0.8205, 0.2277], ["O", 0.3978, 0.7606, 0.5869], ["O", 0.0201, 0.6987, 0.7313], ["O", 0.1043, 0.9281, 0.7811], ["O", 0.5927, 0.4572, 0.4615], ["O", 0.7708, 0.5208, 0.9042], ["O", 0.8793, 0.4341, 0.7467], ["O", 0.5966, 0.3167, 0.2367], ["O", 0.8205, 0.3954, 0.2634], ["O", 0.4081, 0.8478, 0.3753], ["O", 0.2487, 0.1227, 0.6305], ["O", 0.5365, 0.0732, 0.8056], ["Si", 0.5649, 0.5127, 0.597], ["Si", 0.2678, 0.6747, 0.7864], ["O", 0.3941, 0.6619, 0.7628], ["O", 0.0721, 0.1313, 0.4107], ["O", 0.0469, 0.9618, 0.6904], ["O", 0.6986, 0.5747, 0.3861], ["O", 0.4042, 0.7951, 0.8363], ["O", 0.3657, 0.892, 0.6424], ["O", 0.1518, 0.5709, 0.7456], ["P", 0.5622, 0.1749, 0.3697], ["O", 0.1729, 0.6993, 0.5723], ["O", 0.2042, 0.1767, 0.7487], ["O", 0.6829, 0.5137, 0.2954], ["O", 0.7143, 0.5275, 0.7293], ["O", 0.8336, 0.5173, 0.4584], ["O", 0.0533, 0.6713, 0.3994], ["Si", 0.9739, 0.9771, 0.388], ["O", 0.2662, 0.1987, 0.4666], ["O", 0.4766, 0.5858, 0.6008], ["O", 0.0067, 0.5131, 0.667], ["O", 0.4095, 0.0726, 0.3596], ["Si", 0.8914, 0.9359, 0.6953], ["O", 0.0352, 0.6982, 0.8256], ["O", 0.7252, 0.4352, 0.8154], ["O", 0.1415, 0.3294, 0.4616], ["O", 0.1112, 0.4828, 0.5158], ["P", 0.1683, 0.0139, 0.591], ["O", 0.4899, 0.1541, 0.6415], ["O", 0.96, 0.4412, 0.5855], ["O", 0.2014, 0.8985, 0.5958], ["O", 0.6361, 0.5466, 0.5446], ["O", 0.816, 0.434, 0.3807], ["O", 0.6222, 0.8579, 0.4163], ["O", 0.1795, 0.5891, 0.8337], ["O", 0.5136, 0.0236, 0.717], ["O", 0.704, 0.262, 0.882], ["O", 0.8893, 0.2636, 0.6495], ["Si", 0.7549, 0.6326, 0.3328], ["O", 0.2869, 0.4352, 0.7151], ["P", 0.3909, 0.5772, 0.7178], ["O", 0.4671, 0.351, 0.6028], ["H", 0.0215, 0.8911, 0.2288], ["H", 0.493, 0.8194, 0.2005], ["H", 0.9565, 0.7389, 0.2209], ["H", 0.8009, 0.86, 0.2263], ["H", 0.4463, 0.8917, 0.8289], ["H", 0.6483, 0.1961, 0.8581], ["H", 0.3628, 0.7808, 0.8678], ["H", 0.7005, 0.4928, 0.9281]]}, "definitions": "The barrier for holes is the channel's valence edge less the insulator's, and that for electrons is the insulator's conduction edge less the channel's. By our own rule, the glass's valence edge passes over one filled level for every 20 anions, which in oxides usually puts it 0.2 to 0.7 eV under the highest, and with nitrogen can put it further. Its conduction edge passes over up to as many empty levels that are spread over fewer than ten atoms.", "run_times": ["r²SCAN and HSE06 on the channel in our DFT code, 2 runs (3 to 12 atoms): 24 to 45 s each on 16 vCPUs (AMD EPYC, Intel Xeon).", "melt, quench and vibrations of the glass with PET-MAD, 6 runs (107 atoms): 1,689 to 2,292 s each on 4 vCPUs (AMD EPYC).", "r²SCAN relaxation of the glass in our DFT code, 6 runs (107 atoms): 137 to 376 s each on 16 vCPUs (AMD EPYC).", "levels of the glass in our DFT code, once with HSE06 and twice with dielectric-dependent PBE0, 6 runs (107 atoms): 205 to 397 s each on 16 vCPUs (AMD EPYC, Intel Xeon).", "melt and quench of the film with PET-MAD, 16 runs (138 atoms): 915 to 2,946 s each on 4 vCPUs (AMD EPYC, Intel Xeon).", "relaxation of the sheet on the film with PET-MAD and D3, 16 runs (174 atoms): 350 to 771 s each on 4 vCPUs (AMD EPYC).", "r²SCAN+rVV10 relaxation of the stack in our DFT code, 16 runs (174 atoms): 78 to 376 s each on 16 vCPUs (AMD EPYC, Intel Xeon)."]}